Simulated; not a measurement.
{"film": "W", "face": "W(110)", "precursor": "WCl5", "co_reactants": ["NH3"], "about": "A calculated cycle of thermal atomic layer deposition (ALD), in growth on one face of the film itself, so it says nothing of nucleation on another material. Its values are calculated, and use a measurement only where they say so. The precursor and the process may never have been tried, and volatility wasn't calculated. * marks an adsorbed species, (g) a gas and (s) a solid. Formulas show which atoms are joined, and no multiple bonds.", "caveat": "In rev-vdW-DF2's tests of this slab with Cl, CO and an adatom, a finer k-mesh than the energies' moved an energy of adsorption by up to 0.04 eV (2.1%), a wider cell (where the site was the same) by 0.010 eV (0.5%), and more held layers by 0.02 eV (0.8%), where the percentages are of those energies' mean size.", "series": ["Thermal ALD on W(110) with NH3, in which the metal's precursor changes", "Thermal ALD on W(110) from WCl5, in which the co-reactant changes", "Thermal ALD from WCl5 and NH3, in which the film or its face changes"], "conditions": "WCl5 at 10 Pa for 2 s, then NH3 at 100 Pa for 10 s, each followed by 5 s in vacuum.", "method": {"slab": "The slab was cut from the crystal at rev-vdW-DF2's lattice (a = 3.172 Å), and is 6.7 Å thick, with its lowest 50% of atoms held.", "dft": "Plane-wave PAW DFT in our DFT code. Each adsorbed fragment and each step was calculated alone on a slab about 11 to 14 Å wide. Learned potentials proposed poses and paths, and rev-vdW-DF2 gave the structures and the adsorbates' harmonic vibrations. r²SCAN+rVV10, optB88-vdW and RPBE are single points on those. optB88-vdW is close kin to rev-vdW-DF2, so their agreement shows little. RPBE has no dispersion, and can leave a molecule unbound on those structures, which acts as a false barrier to its landing, so its kinetics means little for bulky precursors.", "network": "The steps were listed by rule: the loss of each ligand, the scissions of small fragments, chosen transfers of H and of ligands, and the ways to volatile products. A step outside that list may be faster. A metal complex or silane that any of our cycles doses is taken only in the pose in which it lands, even where a step makes it on the face. Some have a form that is lower by 0.2 to about 2 eV, so such a step can be far too slow.", "rates": "Harmonic transition-state theory, on the adsorbates' own modes less a saddle's lowest, with those under 50 cm⁻¹ raised to that, and ideal gases with their full entropy. There's no tunnelling, and equivalent paths count once. Diffusion and a molecule's landing in its adsorbed state are assumed to have no barrier. An atom joins or leaves a solid, with no barrier, as a bare adatom. On a flat face a lone one usually lies well above the solid, so the last ligand may leave more easily at a real step or island. A metal atom can also do so with one of the face's O, as at a kink, and in a further run with one halogen. Either can give etching, which may or may not be real. Where DFT's layers of a compound film's own elements, or of Al or Zn, gather into islands, atoms also pass straight between those and the solids, which can speed etching as well as growth, though a step's values are a lone adatom's. Other atoms first have to leave theirs.", "simulation": "Our own mean-field rate equations, with 15 sites a nm² and nothing fitted to measurements, ran from the clean face for up to 100 cycles. Residues can go on building up for thousands, so even a growth that isn't marked as still changing may later fall, or stop. By-products never return, one with a metal, Si or B but no C or H leaves no faster than its vapour pressure in that functional allows (where it isn't also a reactant, and the calculated solids and 100 Pa of O2 can make it up; RPBE's is often many powers of ten above the others', and can give false etching), and the face keeps its structure. In a cycle, residues stay on top and block the face, and a solid that their chemical potentials favour is only noted. The precursor was also run by itself, on the steps that all its cycles on this face share, and once more with its metal's carbides, nitrides, oxides and phosphides free to grow and one atomic layer of the film within reach. Any carbon of its own can also become graphite, with no barrier, in a third such run, and in no other. In those three its own O, and its N except on a nitride, are crowded as its other fragments are. No other solid has a surface of its own, so the model can miss the growth of an oxide that ends a real window. The cycles ended sooner only where they repeated exactly, or were very slow to integrate. Any others are marked as still changing if their deposit varied by over 5% plus 0.005 atoms a nm² in the last 30, unless they swing. A swing's mean can depend on the time steps. Bare foreign adatoms that are under 1e-20 a site name no solid, unless the face also holds islands of them, or bare carbon chains.", "crowding": "A fragment's binding weakens as in DFT's layers of it, or of one with the same two or more atoms other than H, and steeply beyond the densest, which a small cell can make too sharp for a large ligand. Any other, and NH3, is raised by the layer's spreading pressure times its van der Waals footprint, and if it's volatile by at most its binding. Any attraction in DFT's layers is left out, unless single atoms gather into islands. A gas with a calculated vapour pressure counts as volatile above 1e-4 Pa, a sharp switch that can itself start or stop the growth. Only this cycle's own layers lend their curves, so another cycle on this face may crowd the same fragment differently. A molecule that may lie on top of the layer takes almost no room, so one that evaporates slowly can pile up past a layer. A metal complex's saddle is raised as its reactants are, and any other by the mean of its two sides. There are no hydrogen bonds between unlike species, so NH3 and H2O are hindered too much. In 5678 of our rev-vdW-DF2 calculations of a fragment or a saddle in a layer of another, made after this rule was chosen, the mean rise was 0.52 eV, and 0.80 eV by this rule, whose mean error was 0.50 eV (77% of the rises' mean size). 40% of those layers were of O, CO, Cl or F, and 75% on pure metals. A full layer can jam, since a step's products need their whole size in it, which can give a false lack of growth. Growth can be very sensitive to those sizes: making one residue 7% smaller cut one cycle's a hundredfold, and giving fragments that differ only in H their own sizes, in place of one, moved some onsets by over 200 K, in several functionals alike. The model also assumes that H crowds only H, that bare metal atoms crowd only each other, that a co-reactant's own O, N, halogen, Si, B, Al or Zn species crowd only each other (but for O beside a halide or oxide precursor), and that all the rest crowd each other. In DFT's layers those groups do crowd each other. The assumption stands in for a real layer's defects and for reactions on top of it, so the groups' amounts can add up to more than a real face holds. One further run has a single group."}, "checks_against_measurements": ["This model missed our pass mark against published processes (70% of each outcome right, and temperatures within 50 K, better than guessing their median and 75% in order). So did an earlier version, whose cases guided its changes. It ran at its own doses, on flat faces, and is fitted to no case, but wasn't built blind to any. Growth counted, self-limited or not, at any temperature that the paper tried, unless one foreign solid stayed favoured. The figures are rev-vdW-DF2's. Its new cases are too few for a pass. Of 6 processes that grew the metal, it grew it in 3, but all of those are just old cases with one more dose. In 6 that grew an oxide or a nitride, it grew no metal, but nothing else either. For 7 precursors, its temperatures of decomposition were a mean 219 K from the published ones (42% of the absolute temperature; +162 K with its sign), or 120 K (23%; +40 K) if their carbon can become graphite, against 85 K for guessing their median. Many of the published ones are only upper bounds, and one is disputed. On the old cases, which are no test of the changes, it grew the metal in 19 of the 24 that did (RPBE in 4, and rev-vdW-DF2 in 2 if every adsorbate crowds every other), and wrongly in 3 of the 11 that didn't. It was off by 78 K (16%; +58 K) in 18 lowest reported temperatures of growth, against 47 K for guessing, and by 267 K (50%; +255 K) in 8 of decomposition, or 126 K (24%; +37 K) with graphite, against 86 K. Temperatures outside 50 to 650 °C count as those ends, and without graphite 9 of the 15 precursors didn't decompose below 650 °C. Most of the processes that grew the metal burn the ligands of Ru, Rh or Ir, and none confirms the model's growth from a chloride, or of a silicide or an aluminide.", "The model also missed our pass mark on published processes for Co, Cu, Ni, Pt, W and four nitrides, with no silicide or aluminide among them. They were listed beforehand, but the model was then changed after runs on closely related cycles, and a few weren't calculated. In rev-vdW-DF2 it grew the metal in 13 of 15 that did (7 if every adsorbate crowds every other, and 4 in RPBE), though two of those were only a Cu precursor's own decomposition. The count stayed at 13 until more of nitrogen's steps were added, which made it 14, but that came after these results had been seen, so the gain is no test. It grew the metal in just 2 of 12 more that had been set aside as poorer tests. It grew a conducting nitride in 2 of 10 that did, and only from 450 °C. Of 28 that gave an oxide, another nitride or nothing, it wrongly grew the conductor in 11 (4 with that crowding), and nothing in 14. With O₂ or O₃ as the only co-reactant, all 12 processes of Co, Cu, Ni and W really gave oxides, but it gave the metal in 7. It was off by a mean 122 K (23% of the absolute temperature; +89 K with its sign) in 11 lowest reported temperatures of growth, most of all on the nitrides, against 79 K for guessing their median. In 11 temperatures of decomposition, many only bounds and none on Cu or Ni, it was off by 264 K (51%; +264 K), or 135 K (26%; +84 K) with graphite, against 66 K. Those figures count as 650 °C the 2 that didn't grow below that, and the 7 that didn't decompose (1 with graphite).", "Against the tabulated enthalpies of 26 whole reactions of 12 precursors (halides, carbonyls and RuO₄), for each molecule of precursor, the mean absolute error was 1.57 eV (47% of the mean size) in rev-vdW-DF2, 1.59 (47%) in r²SCAN+rVV10, 1.94 (57%) in optB88-vdW and 1.76 (52%) in RPBE. Every one was too far uphill in every method, so the methods' spread doesn't show this error. VASP repeated three of them in all but RPBE, and was a further 0.05 to 0.36 eV uphill (2% to 13% of the error). In rev-vdW-DF2, 93 differences between them of over 0.3 eV (5.1 on average) were 15% off, and 95% had the right sign. So rev-vdW-DF2 missed our pass mark (0.5 eV and 15%). For 3 that burn two precursors' ligands, the mean absolute error was 5.53 eV (8.9% of the mean size) in rev-vdW-DF2, 4.46 (7.1%) in r²SCAN+rVV10, 5.67 (9.1%) in optB88-vdW and 4.88 (7.8%) in RPBE. So rev-vdW-DF2 missed our pass mark (the same).", "Against 15 barriers of small molecules on Ru, Rh, Ir and NiAl, derived from measurements (three are those of functionals that match molecular beams, one of them RPBE), the mean absolute error was 0.41 eV (46% of the mean size) in rev-vdW-DF2, 0.50 (55%) in r²SCAN+rVV10, 0.35 (39%) in optB88-vdW and 0.16 (18%) in RPBE. On average rev-vdW-DF2 put the 7 from the gas 0.56 eV (77%) too low, the 5 splittings on the surface 0.29 eV (31%) too low and the 3 recombinations 0.28 eV (22%) too high. In rev-vdW-DF2, 29 differences between them of over 0.2 eV (0.87 on average) were 58% off, and 86% had the right sign. So rev-vdW-DF2 missed our pass mark (0.2 eV and 25%, with differences under 50% off and 85% right in sign). RPBE met it. Trends between faces are barely tested. No measured case had a halogen, a precursor or a large ligand, or was on Mo or a silicide.", "Against 9 binding energies of H, O and small molecules on Ru, Rh and Ir, derived from measurements, the mean absolute error was 0.33 eV (29% of the mean size) in rev-vdW-DF2, 0.49 (43%) in r²SCAN+rVV10, 0.33 (29%) in optB88-vdW and 0.29 (25%) in RPBE. In rev-vdW-DF2, all of them were too strong. RPBE's error is mostly that of NH₃ and two alkanes, which it binds too weakly or not at all. In rev-vdW-DF2, 7 differences between them of over 0.2 eV (0.61 on average) were 25% off, and 100% had the right sign. So rev-vdW-DF2 missed our pass mark (0.2 eV and 25%, with differences under 50% off and 85% right in sign). Trends between faces are barely tested. No measured case had a halogen, a precursor or a large ligand, or was on Mo or a compound."], "this_network": {"fragments": 21, "steps": {"with a saddle": 25, "with an estimated top": 4, "dropped, since a fragment of theirs falls apart by itself": 1}, "layers": 6}, "how_steps_are_given": "Each functional's list is the reaction energy and the barrier (electronic, in eV), and log10 of the rate constant per second at 200, 300 and 400 °C. All are for the bare face, and count from reactants that lie apart, so crowding changes them. A rate is the constant times each reactant's coverage, and a landing's is for one site at its dose's pressure. The bonds and the prefactor are rev-vdW-DF2's, and the prefactor goes with the electronic barrier at 300 °C. The lists of fastest steps rank only scissions, chosen transfers and desorption, and not additions or most other reverse steps, which may be faster.", "cycle": {"simulation": "rev-vdW-DF2's at 450 °C", "outcome": "self-limited growth", "its last cycle's balance for each W atom, to two figures, without traces but with side reactions, which an endless supply of gas can make huge": "80 WCl5(g) + 700 NH3(g) → W(s) + 79 WCl4(g) + 37 Cl2(g) + 1000 H2(g) + 350 N2(g) + 10 HCl(g) + 0.047 Cl(g)", "doubt": "For its gases to leave at 450 °C, the model's crowding has to weaken their binding: WCl4's by at least 2.6 eV and Cl2's by at least 3.2 eV. On a real face they may stay, or react in another way.", "route": "One closed route along that cycle's net flows, for one unit of W. Others run beside it, so its net reaction needn't be the balance.", "net": {"reaction": "WCl5(g) + 5/3 NH3(g) → W(s) + 5/6 N2(g) + 5 HCl(g)", "electronic energy, and free energy at 200, 300 and 400 °C with each gas at 1 bar, in eV": {"rev-vdW-DF2": [2.11, -0.31, -0.71, -1.12], "r²SCAN+rVV10": [2.41, -0.01, -0.4, -0.81], "optB88-vdW": [2.36, -0.06, -0.46, -0.86], "RPBE": [1.88, -0.55, -0.94, -1.35]}, "agreement": "The functionals agree on the sign at 300 °C, where they differ by up to 0.54 eV, or 86% of its mean size.", "by_other_methods": {"about": "Enthalpy at 298 K, partly from measurement. The gases and the solid's free atoms are in each method, in Gaussians, with rev-vdW-DF2's vibrations. The atoms condense by their elements' measured enthalpies of sublimation (CRC Handbook, 2000), and a compound forms from its elements in rev-vdW-DF2. It has no spin–orbit coupling, whose lowering of a heavy atom would put deposition further downhill. No rate or simulation uses it. Against the tabulated enthalpies of 12 reductions of gaseous halides and oxides by H₂, the mean absolute error was 0.46 eV (20% of the mean size) in ωB97M-V, 0.55 (23%) in ωB97M(2) and 0.35 (15%) in CCSD(T). So ωB97M-V missed our pass mark (0.5 eV and 15%). On the 26 reactions by which the slabs' methods were checked, the mean absolute error was 0.72 eV (21% of the mean size) in ωB97M-V, 0.85 (25%) in ωB97M(2) and 0.32 (9.4%) in CCSD(T). On the 3 that burn ligands, the mean absolute error was 1.68 eV (2.7% of the mean size) in ωB97M-V, 1.68 (2.7%) in ωB97M(2) and 0.32 (2.1%) in CCSD(T) (on the 1 that gave a value). No scored case had Rh or Ir.", "enthalpy_at_25_°C_eV": {"CCSD(T)": 0.68, "ωB97M-V": 0.7, "ωB97M(2)": 1.1}}}, "doses": [{"dose": "WCl5", "sum": "WCl5(g) → W(s) + 5 Cl*", "steps": [{"step": "WCl5(g) → WCl5*", "rev-vdW-DF2": [-5.7, 0.0, 3.6, 3.6, 3.6], "r²SCAN+rVV10": [-6.14, 0.0, 3.6, 3.6, 3.6], "optB88-vdW": [-5.54, 0.0, 3.6, 3.6, 3.6], "RPBE": [-3.6, 0.0, 3.6, 3.6, 3.6]}, {"step": "WCl5* → WCl4* + Cl*, with no saddle by assumption", "note": "Many starts of WCl5* fell apart as they relaxed on the learned potential PET-MAD, so the simulation lets it split and rejoin with no saddle, beside any path that has one. DFT didn't test that.", "reaction_energy_eV": {"rev-vdW-DF2": -0.87, "r²SCAN+rVV10": -0.96, "optB88-vdW": -0.84, "RPBE": -0.74}}, {"step": "WCl4* → WCl3* + Cl*", "note": "In DFT further bonds parted beyond its top.", "rev-vdW-DF2": [-0.52, 0.02, 12.6, 12.6, 12.6], "r²SCAN+rVV10": [-0.58, 0.0, 12.8, 12.8, 12.8], "optB88-vdW": [-0.53, 0.03, 12.5, 12.5, 12.6], "RPBE": [-0.84, 0.07, 12.1, 12.2, 12.3], "bonds_at_the_saddle": "W–Cl 2.79 Å", "log10_prefactor": 12.8}, {"step": "WCl3* → WCl2* + Cl*", "rev-vdW-DF2": [-0.89, 0.41, 8.5, 9.3, 9.8], "r²SCAN+rVV10": [-1.0, 0.43, 8.3, 9.1, 9.6], "optB88-vdW": [-0.84, 0.41, 8.5, 9.3, 9.8], "RPBE": [-0.68, 0.56, 6.9, 7.9, 8.6], "bonds_at_the_saddle": "W–Cl 2.46 Å", "log10_prefactor": 12.8}, {"step": "WCl2* → WCl* + Cl*", "rev-vdW-DF2": [0.08, 0.74, 5.3, 6.7, 7.7], "r²SCAN+rVV10": [-0.05, 0.8, 4.7, 6.2, 7.3], "optB88-vdW": [0.09, 0.75, 5.3, 6.7, 7.7], "RPBE": [-0.1, 0.79, 4.8, 6.3, 7.3], "bonds_at_the_saddle": "W–Cl 3.09 Å", "log10_prefactor": 13.2}, {"step": "WCl* → W* + Cl*", "rev-vdW-DF2": [-0.03, 0.47, 7.5, 8.4, 9.0], "r²SCAN+rVV10": [-0.03, 0.55, 6.6, 7.6, 8.3], "optB88-vdW": [0.03, 0.49, 7.3, 8.2, 8.8], "RPBE": [0.32, 0.77, 4.3, 5.7, 6.7], "bonds_at_the_saddle": "W–Cl 2.92 Å", "log10_prefactor": 12.5}, {"step": "W* → W(s)", "reaction_energy_eV": {"rev-vdW-DF2": -1.3, "r²SCAN+rVV10": -1.36, "optB88-vdW": -1.22, "RPBE": -1.2}}]}, {"dose": "NH3", "sum": "5/3 NH3(g) + 5 Cl* → 5/6 N2(g) + 5 HCl(g)", "steps": [{"step": "NH3(g) → NH3*", "times": "5/3", "rev-vdW-DF2": [-1.21, 0.0, 5.3, 5.2, 5.2], "r²SCAN+rVV10": [-1.33, 0.0, 5.3, 5.2, 5.2], "optB88-vdW": [-1.2, 0.0, 5.3, 5.2, 5.2], "RPBE": [-0.76, 0.0, 5.3, 5.2, 5.2]}, {"step": "NH3* + N* → NH2* + NH*", "times": "5/3", "rev-vdW-DF2": [-0.66, 0.54, 7.7, 8.4, 8.9], "r²SCAN+rVV10": [-0.66, 0.58, 7.2, 8.0, 8.6], "optB88-vdW": [-0.64, 0.56, 7.4, 8.2, 8.7], "RPBE": [-0.48, 0.65, 6.5, 7.4, 8.1], "bonds_at_the_saddle": "N–H 1.23 Å, N–H 1.42 Å", "log10_prefactor": 13.1}, {"step": "NH2* → NH* + H*", "times": "5/3", "rev-vdW-DF2": [-0.98, 0.58, 9.0, 9.8, 10.3], "r²SCAN+rVV10": [-1.17, 0.51, 9.7, 10.3, 10.8], "optB88-vdW": [-0.92, 0.66, 8.1, 9.0, 9.7], "RPBE": [-0.89, 0.66, 8.2, 9.1, 9.7], "bonds_at_the_saddle": "N–H 1.23 Å", "log10_prefactor": 14.8}, {"step": "NH* → H* + N*", "times": "10/3", "rev-vdW-DF2": [-0.22, 1.24, 1.7, 3.7, 5.2], "r²SCAN+rVV10": [-0.34, 1.28, 1.3, 3.4, 4.9], "optB88-vdW": [-0.2, 1.29, 1.2, 3.3, 4.8], "RPBE": [-0.24, 1.24, 1.7, 3.7, 5.2], "bonds_at_the_saddle": "N–H 1.36 Å", "log10_prefactor": 14.7}, {"step": "Cl* + H* → HCl*", "times": "5", "rev-vdW-DF2": [2.37, 2.38, -10.8, -6.2, -2.9], "r²SCAN+rVV10": [2.64, 2.66, -13.6, -8.5, -4.9], "optB88-vdW": [2.33, -10.2, -5.7, -2.5], "RPBE": [2.18, 2.19, -8.7, -4.5, -1.5], "bonds_at_the_saddle": "Cl–H 1.32 Å", "log10_prefactor": 14.8}, {"step": "HCl* → HCl(g)", "times": "5", "rev-vdW-DF2": [0.34, 0.34, 10.9, 11.4, 11.7], "r²SCAN+rVV10": [0.43, 0.43, 10.0, 10.6, 11.1], "optB88-vdW": [0.35, 0.35, 10.8, 11.3, 11.6], "RPBE": [-0.07, 0.0, 13.0, 13.1, 13.1], "log10_prefactor": 14.4}, {"step": "2 N* → N2*", "times": "5/6", "rev-vdW-DF2": [2.17, 2.52, -13.3, -8.6, -5.3], "r²SCAN+rVV10": [2.31, 2.74, -15.6, -10.6, -7.0], "optB88-vdW": [2.24, 2.54, -13.4, -8.8, -5.5], "RPBE": [2.15, 2.49, -12.9, -8.3, -5.1], "bonds_at_the_saddle": "N–N 1.79 Å", "log10_prefactor": 13.5}, {"step": "N2* → N2(g)", "times": "5/6", "rev-vdW-DF2": [1.7, 1.7, -1.6, 1.5, 3.6], "r²SCAN+rVV10": [2.02, 2.02, -5.1, -1.4, 1.2], "optB88-vdW": [1.55, 1.55, 0.0, 2.8, 4.8], "RPBE": [0.9, 0.9, 6.9, 8.5, 9.7], "log10_prefactor": 16.4}]}]}, "competing_reactions": {"fastest_steps_of_each_reactant_and_ligand": {"WCl5*": [{"step": "WCl5* → WCl4* + Cl*, with no saddle by assumption", "values": "as above"}, {"step": "WCl5* → WCl4* + Cl*", "rev-vdW-DF2": [-0.87, 0.1, 11.7, 11.9, 12.0], "r²SCAN+rVV10": [-0.96, 0.07, 12.1, 12.2, 12.3], "optB88-vdW": [-0.84, 0.11, 11.6, 11.8, 12.0], "RPBE": [-0.74, 0.13, 11.4, 11.6, 11.8], "bonds_at_the_saddle": "W–Cl 2.78 Å", "log10_prefactor": 12.8}, {"step": "WCl5* + H* → WCl4* + HCl*", "note": "Its top isn't a converged saddle, but is held where a learned potential's was.", "rev-vdW-DF2": [1.51, -5.0], "r²SCAN+rVV10": [1.68, 2.44, -10.7, -6.0, -2.8], "optB88-vdW": [1.48, 2.29, -9.0, -4.7, -1.6], "RPBE": [1.44, 2.26, -8.7, -4.4, -1.4], "log10_prefactor": 15.4}, {"step": "WCl5* → WCl5(g)", "rev-vdW-DF2": [5.7, 5.7, -41.7, -31.3, -24.0], "r²SCAN+rVV10": [6.14, 6.14, -46.4, -35.2, -27.3], "optB88-vdW": [5.54, 5.54, -40.0, -29.9, -22.8], "RPBE": [3.6, 3.6, -19.3, -12.8, -8.3], "log10_prefactor": 18.8}], "NH3*": [{"step": "NH3* + N* → NH2* + NH*", "values": "as above"}, {"step": "NH3* → NH2* + H*", "rev-vdW-DF2": [-0.87, 0.86, 4.8, 6.1, 7.0], "r²SCAN+rVV10": [-1.01, 0.85, 4.9, 6.1, 7.0], "optB88-vdW": [-0.84, 0.92, 4.1, 5.5, 6.5], "RPBE": [-0.72, 1.0, 3.3, 4.8, 5.9], "bonds_at_the_saddle": "N–H 1.33 Å", "log10_prefactor": 13.6}, {"step": "NH3* → NH3(g)", "rev-vdW-DF2": [1.21, 1.21, 3.5, 5.5, 6.9], "r²SCAN+rVV10": [1.33, 1.33, 2.2, 4.4, 6.0], "optB88-vdW": [1.2, 1.2, 3.6, 5.6, 7.0], "RPBE": [0.76, 0.76, 8.3, 9.5, 10.3], "log10_prefactor": 16.2}]}, "the_precursor_alone": {"about": "One dose and purge of the precursor on the clean face at 400 °C, in rev-vdW-DF2's simulation.", "gases_given_off_less_taken_up_per_nm2": {"WCl5(g)": -5.9, "WCl4(g)": 4.0, "Cl2(g)": 1.4}, "left_on_each_nm2": {"Cl*": 10}, "doubt": "For its gases to leave at 400 °C, the model's crowding has to weaken their binding: WCl4's by at least 2.8 eV and Cl2's by at least 3.4 eV. On a real face they may stay, or react in another way.", "one_of_its_routes": "WCl5(g) → WCl4(g) + Cl*", "steps": [{"step": "WCl5(g) → WCl5*", "values": "as above"}, {"step": "WCl5* → WCl4* + Cl*, with no saddle by assumption", "values": "as above"}, {"step": "WCl4* → WCl4(g)", "rev-vdW-DF2": [5.45, 5.45, -38.6, -28.6, -21.7], "r²SCAN+rVV10": [5.6, 5.6, -40.1, -29.9, -22.8], "optB88-vdW": [5.3, 5.3, -36.9, -27.3, -20.5], "RPBE": [3.36, 3.36, -16.3, -10.2, -6.0], "log10_prefactor": 19.3}]}, "by_thermodynamics": {"about": "Each reactant's most favourable overall reaction by itself or with the film, whatever its rate, among the calculated solids and this network's gases, by rev-vdW-DF2's free energy at 300 °C.", "WCl5": "none", "NH3": {"reaction": "2 W(s) + NH3(g) → W2N(s) + 3/2 H2(g)", "electronic energy, and free energy at 200, 300 and 400 °C with each gas at 1 bar, in eV": {"rev-vdW-DF2": [0.04, -0.4, -0.43, -0.46], "r²SCAN+rVV10": [0.22, -0.22, -0.25, -0.29], "optB88-vdW": [-0.04, -0.48, -0.51, -0.54], "RPBE": [0.71, 0.27, 0.24, 0.21]}, "agreement": "The functionals disagree on the sign at 300 °C, where they differ by up to 0.75 eV, or 210% of its mean size."}}, "decomposition_in_the_gas": {"method": "Single points in Gaussian bases in our DFT code, on PBE0-D3(BJ) structures, for the single steps that a search with the learned potential OrbMol-v2 found likeliest. Saddles have transition-state theory's rates, and bonds that break without one a ceiling, from rejoining at every collision. The rates are for 10 Pa of the vapour in 100 Pa of N2, and are forward ones alone, so less is lost where the products rejoin. Surfaces, chains and routes of several steps aren't counted, and can be far faster. Against 5 measured rates of silanes' and aluminium alkyls' eliminations at high pressure, the rates were off by a mean factor of 18.1 in ωB97M-V, 19.8 in PBE0-D3(BJ) and 86.0 in r²SCAN-D4. As free-energy barriers, in ωB97M-V, 8 differences between them of over 0.2 eV (0.68 on average) were 29% off, and 100% had the right sign. So ωB97M-V missed our pass mark (tenfold, with differences under 50% off and 85% right in sign). No transition metal's rate was checked, nor the slowing at low pressure. These rates aren't in the simulation.", "WCl5": {"fastest_at_400_°C": "WCl5 → WCl4 + Cl", "log10 of a ceiling on the calculated channels' forward rate per second at 200, 300 and 400 °C": {"ωB97M-V": [-11.3, -6.5, -3.4], "PBE0-D3(BJ)": [-12.7, -7.7, -4.2], "r²SCAN-D4": [-14.1, -8.8, -5.2], "ωB97M(2)": [-12.9, -7.8, -4.4], "CCSD(T)": [-11.7, -6.9, -3.6]}}, "NH3": {"fastest_at_400_°C": "NH3 → NH2 + H", "log10 of a ceiling on the calculated channels' forward rate per second at 200, 300 and 400 °C": {"ωB97M-V": [-38.2, -29.6, -23.6], "PBE0-D3(BJ)": [-36.8, -28.6, -22.7], "r²SCAN-D4": [-36.3, -28.1, -22.3], "ωB97M(2)": [-38.4, -29.8, -23.8], "CCSD(T)": [-37.9, -29.4, -23.5]}}}}, "simulated_growth": {"about": "Simulated every 25 °C. Growth is the metal's atoms a nm² in the last cycle, and counts from 0.15. It's unlimited, as in chemical vapour deposition, if it's over 30 or if a dose of the precursor by itself still deposits over a quarter as much after 200 to 1,900 s of it, on the shared steps, which lack any traps or routes that this cycle's add. That deposit may then still be changing, by tenfold or more. What one reactant deposits otherwise is named at about that share, and etching is a net loss of the metal. Such rates assume an endless supply of gas. Self-limited growth needn't be saturated, since the cycle may clear the residues that stop a reactant by itself. A window is where growth is self-limited, the metal's share of the deposit is within 9 at.% of the film's, the precursor doesn't go on depositing with its residues, and no foreign solid is named. One is named only if it's favoured at the end of every dose (in unlimited growth, of the precursor's), among the elements and the incomplete set of compounds, nearly all binary, that were calculated. The face also has to hold over one atom a nm² of each of its foreign elements, even if only in whole ligands, so a solid may be favoured within a window too. Of several, the one that gains most for each of its atoms is named, though another may be more stable. All four functionals put every checked deposition from a halide, a carbonyl or RuO4 too far uphill, by about half of its enthalpy's mean size, so a lack of growth, or etching, may be false even where they agree.", "doubt": "WCl4 leaves as fast as its vapour pressure in the model allows at 125 °C in rev-vdW-DF2; 75 °C in r²SCAN+rVV10; 150 °C in optB88-vdW. That rate is an upper bound, and the pressure can be several powers of ten off, so any etching, onset or end of growth there is unsure. Up to 400 °C the film is etched as WCl4 in only some functionals (375 to 400 °C in RPBE), so that may be their error. Near or below the simulated amounts of NH* and N*, DFT's layers rebuild the face or react, so their saturation is unsure, and a real face may go on reacting.", "rev-vdW-DF2": {"outcomes": {"50 °C": "no growth of W", "75 to 125 °C": "no growth of W, with solid W2N favoured", "150 to 175 °C": "no growth of W, with solid WCl4 favoured", "200 °C": "no growth of W, with solid WCl3 favoured", "225 to 325 °C": "no growth of W, with solid W2N favoured", "350 to 425 °C": "no growth of W", "450 to 650 °C": "self-limited growth"}, "°C": [100, 150, 200, 250, 300, 350, 400], "W in a cycle": [0, 0, 0, 0, 0, 0, 0], "W from the precursor alone": [0, 0, 0, 0, 0, 0, 0], "at_400_°C_where_the_cycles_give_no_growth": {"left_on_each_nm2": {"Cl*": 9.7, "N*": 8.2}, "most_limiting_step": "Cl* + H* → HCl*, in the dose and purge of NH3. Its barrier on the bare face is 2.38 eV. Made ten times faster both ways, it raises the growth a few cycles later from 0.0031 to 0.11, the most of 14 tried that pile up no residue. Over the last 20 of 200 more cycles the mean growth is 0.11 with that haste, and 0.0031 without."}}, "r²SCAN+rVV10": {"outcomes": {"50 to 100 °C": "no growth of W", "125 to 225 °C": "no growth of W, with solid WCl3 favoured", "250 °C": "no growth of W, with solid WCl2 favoured", "275 to 350 °C": "no growth of W, with solid W2N favoured", "375 to 475 °C": "no growth of W", "500 to 650 °C": "self-limited growth"}, "°C": [100, 150, 200, 250, 300, 350, 400], "W in a cycle": [0, 0, 0, 0, 0, 0, 0], "W from the precursor alone": [0, 0, 0, 0, 0, 0, 0], "at_400_°C_where_the_cycles_give_no_growth": {"left_on_each_nm2": {"Cl*": 10, "N*": 9.7}, "most_limiting_step": "Cl* + H* → HCl*, in the dose and purge of NH3. Its barrier on the bare face is 2.66 eV. Made ten times faster both ways, it raises the growth a few cycles later from -0.00014 to 0.0034, the most of 14 tried that pile up no residue. Over the last 20 of 200 more cycles the mean growth is 0.0034 with that haste, and -0.00014 without."}}, "optB88-vdW": {"outcomes": {"50 to 75 °C": "no growth of W", "100 to 175 °C": "no growth of W, with solid W2N favoured", "200 °C": "no growth of W, with solid WCl3 favoured", "225 to 325 °C": "no growth of W, with solid W2N favoured", "350 to 500 °C": "no growth of W", "525 to 600 °C": "self-limited growth", "625 °C": "no growth of W", "650 °C": "etching"}, "°C": [100, 150, 200, 250, 300, 350, 400], "W in a cycle": [0, 0, 0, 0, 0, 0, -0.0063], "W from the precursor alone": [0.0057, 0.015, 0, 0, 0, 0, 0], "at_400_°C_where_the_cycles_give_no_growth": {"left_on_each_nm2": {"Cl*": 9.6, "N*": 8.2}, "most_limiting_step": "Cl* + H* → HCl*, in the dose and purge of NH3. Its barrier on the bare face is 2.33 eV. Made ten times faster both ways, it raises the growth a few cycles later from -0.0063 to 0.051, the most of 16 tried that pile up no residue. Over the last 20 of 200 more cycles the mean growth is 0.051 with that haste, and -0.0063 without."}}, "RPBE": {"outcomes": {"50 to 350 °C": "no growth of W", "375 to 650 °C": "etching"}, "°C": [100, 150, 200, 250, 300, 350, 400], "W in a cycle": [0, 0, 0, 0, 0, -0.12, -0.46], "W from the precursor alone": [0, 0, 0, 0, 0, -0.014, -0.4], "at_350_°C_where_the_cycles_give_no_growth": {"left_on_each_nm2": {"Cl*": 8.5, "N*": 7.8}}}, "rev-vdW-DF2, if every adsorbate crowds every other": {"50 to 125 °C": "no growth of W", "150 to 175 °C": "no growth of W, with solid WCl4 favoured", "200 to 275 °C": "no growth of W, with solid WCl3 favoured", "300 to 450 °C": "no growth of W", "475 to 600 °C": "self-limited growth", "625 °C": "no growth of W", "650 °C": "etching"}, "rev-vdW-DF2, if a metal atom can join or leave the film with one halogen, as at a kink": {"50 °C": "no growth of W", "75 to 125 °C": "no growth of W, with solid W2N favoured", "150 to 175 °C": "no growth of W, with solid WCl4 favoured", "200 °C": "no growth of W, with solid WCl3 favoured", "225 to 325 °C": "no growth of W, with solid W2N favoured", "350 to 425 °C": "no growth of W", "450 to 600 °C": "self-limited growth", "625 to 650 °C": "etching"}}, "one_simulated_cycle": {"about": "Cycle 4 of rev-vdW-DF2's simulation at 450 °C, on each nm². Only the largest amounts are given.", "doses": [{"dose": "WCl5", "gases_given_off_less_taken_up": {"WCl5(g)": -13, "WCl4(g)": 13, "Cl2(g)": 6.1, "N2(g)": 0.088, "Cl(g)": 0.0078}, "left_after_its_purge": {"Cl*": 10, "N*": 7.3}}, {"dose": "NH3", "gases_given_off_less_taken_up": {"H2(g)": 170, "NH3(g)": -120, "N2(g)": 58, "HCl(g)": 1.7}, "left_after_its_purge": {"Cl*": 8.8, "N*": 7.4}}]}, "simulated_window_up_to_400_°C": {"rev-vdW-DF2": "none", "r²SCAN+rVV10": "none", "optB88-vdW": "none", "RPBE": "none", "agreement": "No functional has one.", "rev-vdW-DF2, if every adsorbate crowds every other": "none", "rev-vdW-DF2, if a metal atom can join or leave the film with one halogen, as at a kink": "none", "solids_within_a_cycle": "At 450 °C rev-vdW-DF2 favours solid WCl3 after WCl5, by 0.05 eV an atom. The model keeps such atoms on top, for another dose to remove, so a real film may be less pure, or that solid."}}